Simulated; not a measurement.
{"formula": "Sc2CoNi", "space_group": "Amm2", "property": "Bader charges", "method": {"name": "r²SCAN, with Bader's analysis of the density", "program": "our DFT code", "known_error": "In our tests on over 100 crystals, our DFT code's and VASP's mean charges of an element differed by 0.01 e in the median, and by about 0.3 e at most, in perchlorates, where our DFT code's match a calculation with all the electrons."}, "notes": ["A Bader charge is not an oxidation state: in a salt it's usually smaller, and in an alloy it also counts how the atoms share the space.", "Our own script averages the atoms' charges, and gives any maximum of the density on a bond between two like atoms of a non-metal or metalloid to those atoms.", "Electrons between the atoms, as in an electride, count as an atom's unless the density has a maximum there.", "The remaining notes are on the crystal's structure and ground state.", "r²SCAN puts the magnetic metals Cr, Fe and Co too low in energy beside many of their compounds, so one that has been made can seem unstable, most of all where that element is among its competing phases.", "r²SCAN can give a metal moments that are too large, or that the real one lacks, and can choose the wrong order."], "values": {"mean_charges_e": {"Sc": 1.47, "Co": -1.46, "Ni": -1.48}, "mean_basin_volumes_Å3": {"Sc": 11.7, "Co": 21.7, "Ni": 21.1}}, "structure": {"cell": {"a": 3.828, "b": 3.49, "c": 9.924}, "sites": [["Sc", "2a", 0, 0, 0], ["Sc", "2b", 0.5, 0, 0.29], ["Co", "2a", 0, 0, 0.7146], ["Ni", "2b", 0.5, 0, 0.5717]], "relaxed_in": "r²SCAN", "starting_structure": "a calculated one from the Alexandria database"}, "ground_state": {"method": "r²SCAN", "program": "our DFT code", "energy_above_hull_meV_per_atom": 140, "magnetic_order": "antiferromagnetic"}, "notes_on_the_results": {"notes": ["The remaining notes are on the crystal's structure and ground state.", "The crystal lies 140 meV per atom above another structure of this formula, one from Alexandria in space group P4/mmm."]}, "run_times": {"this_property": ["Our DFT code, r²SCAN single point with Bader charges (8 atoms, 1,650 k-points, spin-polarised): 4.0 min on 16 vCPUs (Intel Xeon)."]}}